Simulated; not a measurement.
{"series": "A free film of a compound in the phase polar orthorhombic (Pca2₁) with (100) faces, 6 layers of cations thick, in a 1×2 cell, at its crystal's own lattice, bare, doped with 1 × (1 Nb for the host's cation and 1 N for O) in the cell", "what_changes": "the compound", "about": "These values are gathered from the members' own records, and the series may have further members that aren't given here. A pair of members is compared in the methods that have both. The methods disagree on it if two put it in opposite orders, each by more than any stated margin, and it's otherwise too close to tell if one is within that margin. Signs are counted likewise. A percentage is null where the mean size is within the margin. Agreement between methods doesn't show that they're right.", "quantities": [{"quantity": "the segregation energy from the middle to the top layer, in eV for each atom of the first-named dopant", "methods_and_checks": ["Single points, in VASP unless another code is named, on r²SCAN+rVV10 structures that the learned potential PET-MAD searched, at 0 K with static nuclei. One-shot HSE06 is HSE06's energy and levels on r²SCAN+rVV10's orbitals, without self-consistency. Each member is in the lowest form that was found to keep its phase and its dopants' depth, and their sites in those needn't be alike. r²SCAN+rVV10's segregation energies, against 4 estimated from annealed surfaces (Y in ZrO2 and Al2O3, Ca in MgO and Mg in Al2O3): 143% off on average (our mark is 50%), and 3 are too large in size; 4 of 4 have the right sign. This missed our marks. Their trends across dopants, and the solution energies, are unchecked. A search with twice the effort, from another seed, found a lower form, by over 0.05 eV a cell, in 3 of 35 of the dopants' depths that keep their phase. The largest gain was 1.05 eV a cell, or 70% of their mean solution energy."], "members": [{"member": "HfO2", "note": "Its record lists doubts.", "r²SCAN+rVV10": -0.888, "r²SCAN": -0.87, "PBEsol": -0.814, "LDA": -0.826, "one-shot HSE06": -0.855}, {"member": "ZrO2", "note": "Its record lists doubts.", "r²SCAN+rVV10": -0.699, "r²SCAN": -0.686, "PBEsol": -0.668, "LDA": -0.708, "one-shot HSE06": -0.701}], "agreement": {"margin": 0.03, "all methods": {"on_each_member's_sign": {"agree": 2, "disagree": 0}, "on_each_pair's_order": {"agree": 1, "disagree": 0}}, "r²SCAN against r²SCAN+rVV10": {"on_each_member's_sign": {"agree": 2, "disagree": 0}, "on_each_pair's_order": {"agree": 1, "disagree": 0}, "mean_difference": 0.0155, "mean_absolute_difference_as_percent_of_the_mean_size": 2.0, "mean_absolute_difference_in_changes_between_members_as_percent_of_their_mean_size": 2.6}, "PBEsol against r²SCAN+rVV10": {"on_each_member's_sign": {"agree": 2, "disagree": 0}, "on_each_pair's_order": {"agree": 1, "disagree": 0}, "mean_difference": 0.0525, "mean_absolute_difference_as_percent_of_the_mean_size": 6.6, "mean_absolute_difference_in_changes_between_members_as_percent_of_their_mean_size": 22.8}, "LDA against r²SCAN+rVV10": {"on_each_member's_sign": {"agree": 2, "disagree": 0}, "on_each_pair's_order": {"agree": 1, "disagree": 0}, "mean_difference": 0.0265, "mean_absolute_difference_as_percent_of_the_mean_size": 4.5, "mean_absolute_difference_in_changes_between_members_as_percent_of_their_mean_size": 37.6}, "one-shot HSE06 against r²SCAN+rVV10": {"on_each_member's_sign": {"agree": 2, "disagree": 0}, "on_each_pair's_order": {"agree": 1, "disagree": 0}, "mean_difference": 0.0155, "mean_absolute_difference_as_percent_of_the_mean_size": 2.2, "mean_absolute_difference_in_changes_between_members_as_percent_of_their_mean_size": 18.5}}}, {"quantity": "the segregation energy from the middle to the second layer, in eV for each atom of the first-named dopant", "methods_and_checks": ["Single points, in VASP unless another code is named, on r²SCAN+rVV10 structures that the learned potential PET-MAD searched, at 0 K with static nuclei. One-shot HSE06 is HSE06's energy and levels on r²SCAN+rVV10's orbitals, without self-consistency. Each member is in the lowest form that was found to keep its phase and its dopants' depth, and their sites in those needn't be alike. r²SCAN+rVV10's segregation energies, against 4 estimated from annealed surfaces (Y in ZrO2 and Al2O3, Ca in MgO and Mg in Al2O3): 143% off on average (our mark is 50%), and 3 are too large in size; 4 of 4 have the right sign. This missed our marks. Their trends across dopants, and the solution energies, are unchecked. A search with twice the effort, from another seed, found a lower form, by over 0.05 eV a cell, in 3 of 35 of the dopants' depths that keep their phase. The largest gain was 1.05 eV a cell, or 70% of their mean solution energy."], "members": [{"member": "HfO2", "note": "Its record lists doubts.", "r²SCAN+rVV10": -0.181, "r²SCAN": -0.18, "PBEsol": -0.166, "LDA": -0.165, "one-shot HSE06": -0.183}, {"member": "ZrO2", "note": "Its record lists doubts.", "r²SCAN+rVV10": -0.164, "r²SCAN": -0.153, "PBEsol": -0.136, "LDA": -0.156, "one-shot HSE06": -0.135}], "agreement": {"margin": 0.03, "all methods": {"on_each_member's_sign": {"agree": 2, "disagree": 0}, "on_each_pair's_order": {"agree": 0, "disagree": 0, "too_close_to_tell": 1}}, "r²SCAN against r²SCAN+rVV10": {"on_each_member's_sign": {"agree": 2, "disagree": 0}, "on_each_pair's_order": {"agree": 0, "disagree": 0, "too_close_to_tell": 1}, "mean_difference": 0.006, "mean_absolute_difference_as_percent_of_the_mean_size": 3.5, "mean_absolute_difference_in_changes_between_members_as_percent_of_their_mean_size": null}, "PBEsol against r²SCAN+rVV10": {"on_each_member's_sign": {"agree": 2, "disagree": 0}, "on_each_pair's_order": {"agree": 0, "disagree": 0, "too_close_to_tell": 1}, "mean_difference": 0.0215, "mean_absolute_difference_as_percent_of_the_mean_size": 12.5, "mean_absolute_difference_in_changes_between_members_as_percent_of_their_mean_size": null}, "LDA against r²SCAN+rVV10": {"on_each_member's_sign": {"agree": 2, "disagree": 0}, "on_each_pair's_order": {"agree": 0, "disagree": 0, "too_close_to_tell": 1}, "mean_difference": 0.012, "mean_absolute_difference_as_percent_of_the_mean_size": 7.0, "mean_absolute_difference_in_changes_between_members_as_percent_of_their_mean_size": null}, "one-shot HSE06 against r²SCAN+rVV10": {"on_each_member's_sign": {"agree": 2, "disagree": 0}, "on_each_pair's_order": {"agree": 0, "disagree": 0, "too_close_to_tell": 1}, "mean_difference": 0.0135, "mean_absolute_difference_as_percent_of_the_mean_size": 9.0, "mean_absolute_difference_in_changes_between_members_as_percent_of_their_mean_size": null}}}, {"quantity": "the segregation energy from the second to the top layer, in eV for each atom of the first-named dopant", "methods_and_checks": ["Single points, in VASP unless another code is named, on r²SCAN+rVV10 structures that the learned potential PET-MAD searched, at 0 K with static nuclei. One-shot HSE06 is HSE06's energy and levels on r²SCAN+rVV10's orbitals, without self-consistency. Each member is in the lowest form that was found to keep its phase and its dopants' depth, and their sites in those needn't be alike. r²SCAN+rVV10's segregation energies, against 4 estimated from annealed surfaces (Y in ZrO2 and Al2O3, Ca in MgO and Mg in Al2O3): 143% off on average (our mark is 50%), and 3 are too large in size; 4 of 4 have the right sign. This missed our marks. Their trends across dopants, and the solution energies, are unchecked. A search with twice the effort, from another seed, found a lower form, by over 0.05 eV a cell, in 3 of 35 of the dopants' depths that keep their phase. The largest gain was 1.05 eV a cell, or 70% of their mean solution energy."], "members": [{"member": "HfO2", "note": "Its record lists doubts.", "r²SCAN+rVV10": -0.708, "r²SCAN": -0.69, "PBEsol": -0.648, "LDA": -0.661, "one-shot HSE06": -0.672}, {"member": "ZrO2", "note": "Its record lists doubts.", "r²SCAN+rVV10": -0.535, "r²SCAN": -0.534, "PBEsol": -0.532, "LDA": -0.552, "one-shot HSE06": -0.566}], "agreement": {"margin": 0.03, "all methods": {"on_each_member's_sign": {"agree": 2, "disagree": 0}, "on_each_pair's_order": {"agree": 1, "disagree": 0}}, "r²SCAN against r²SCAN+rVV10": {"on_each_member's_sign": {"agree": 2, "disagree": 0}, "on_each_pair's_order": {"agree": 1, "disagree": 0}, "mean_difference": 0.0095, "mean_absolute_difference_as_percent_of_the_mean_size": 1.5, "mean_absolute_difference_in_changes_between_members_as_percent_of_their_mean_size": 9.8}, "PBEsol against r²SCAN+rVV10": {"on_each_member's_sign": {"agree": 2, "disagree": 0}, "on_each_pair's_order": {"agree": 1, "disagree": 0}, "mean_difference": 0.0315, "mean_absolute_difference_as_percent_of_the_mean_size": 5.1, "mean_absolute_difference_in_changes_between_members_as_percent_of_their_mean_size": 32.9}, "LDA against r²SCAN+rVV10": {"on_each_member's_sign": {"agree": 2, "disagree": 0}, "on_each_pair's_order": {"agree": 1, "disagree": 0}, "mean_difference": 0.015, "mean_absolute_difference_as_percent_of_the_mean_size": 5.1, "mean_absolute_difference_in_changes_between_members_as_percent_of_their_mean_size": 37.0}, "one-shot HSE06 against r²SCAN+rVV10": {"on_each_member's_sign": {"agree": 2, "disagree": 0}, "on_each_pair's_order": {"agree": 1, "disagree": 0}, "mean_difference": 0.0025, "mean_absolute_difference_as_percent_of_the_mean_size": 5.4, "mean_absolute_difference_in_changes_between_members_as_percent_of_their_mean_size": 38.7}}}, {"quantity": "the solution energy in the middle, against the dopants' and the host's own compounds, in eV for each atom of the first-named dopant", "methods_and_checks": ["Single points, in VASP unless another code is named, on r²SCAN+rVV10 structures that the learned potential PET-MAD searched, at 0 K with static nuclei. One-shot HSE06 is HSE06's energy and levels on r²SCAN+rVV10's orbitals, without self-consistency. Each member is in the lowest form that was found to keep its phase and its dopants' depth, and their sites in those needn't be alike. r²SCAN+rVV10's segregation energies, against 4 estimated from annealed surfaces (Y in ZrO2 and Al2O3, Ca in MgO and Mg in Al2O3): 143% off on average (our mark is 50%), and 3 are too large in size; 4 of 4 have the right sign. This missed our marks. Their trends across dopants, and the solution energies, are unchecked. A search with twice the effort, from another seed, found a lower form, by over 0.05 eV a cell, in 3 of 35 of the dopants' depths that keep their phase. The largest gain was 1.05 eV a cell, or 70% of their mean solution energy."], "members": [{"member": "HfO2", "note": "Its record lists doubts.", "r²SCAN+rVV10": 0.551, "r²SCAN": 0.511, "PBEsol": 0.562, "LDA": 0.635, "one-shot HSE06": 0.516}, {"member": "ZrO2", "note": "Its record lists doubts.", "r²SCAN+rVV10": 0.531, "r²SCAN": 0.486, "PBEsol": 0.566, "LDA": 0.66, "one-shot HSE06": 0.509}], "agreement": {"margin": 0.03, "all methods": {"on_each_member's_sign": {"agree": 2, "disagree": 0}, "on_each_pair's_order": {"agree": 0, "disagree": 0, "too_close_to_tell": 1}}, "r²SCAN against r²SCAN+rVV10": {"on_each_member's_sign": {"agree": 2, "disagree": 0}, "on_each_pair's_order": {"agree": 0, "disagree": 0, "too_close_to_tell": 1}, "mean_difference": -0.0425, "mean_absolute_difference_as_percent_of_the_mean_size": 7.9, "mean_absolute_difference_in_changes_between_members_as_percent_of_their_mean_size": null}, "PBEsol against r²SCAN+rVV10": {"on_each_member's_sign": {"agree": 2, "disagree": 0}, "on_each_pair's_order": {"agree": 0, "disagree": 0, "too_close_to_tell": 1}, "mean_difference": 0.023, "mean_absolute_difference_as_percent_of_the_mean_size": 4.3, "mean_absolute_difference_in_changes_between_members_as_percent_of_their_mean_size": null}, "LDA against r²SCAN+rVV10": {"on_each_member's_sign": {"agree": 2, "disagree": 0}, "on_each_pair's_order": {"agree": 0, "disagree": 0, "too_close_to_tell": 1}, "mean_difference": 0.106, "mean_absolute_difference_as_percent_of_the_mean_size": 19.7, "mean_absolute_difference_in_changes_between_members_as_percent_of_their_mean_size": null}, "one-shot HSE06 against r²SCAN+rVV10": {"on_each_member's_sign": {"agree": 2, "disagree": 0}, "on_each_pair's_order": {"agree": 0, "disagree": 0, "too_close_to_tell": 1}, "mean_difference": -0.0285, "mean_absolute_difference_as_percent_of_the_mean_size": 5.3, "mean_absolute_difference_in_changes_between_members_as_percent_of_their_mean_size": null}}}, {"quantity": "the solution energy in the top layer, against the dopants' and the host's own compounds, in eV for each atom of the first-named dopant", "methods_and_checks": ["Single points, in VASP unless another code is named, on r²SCAN+rVV10 structures that the learned potential PET-MAD searched, at 0 K with static nuclei. One-shot HSE06 is HSE06's energy and levels on r²SCAN+rVV10's orbitals, without self-consistency. Each member is in the lowest form that was found to keep its phase and its dopants' depth, and their sites in those needn't be alike. r²SCAN+rVV10's segregation energies, against 4 estimated from annealed surfaces (Y in ZrO2 and Al2O3, Ca in MgO and Mg in Al2O3): 143% off on average (our mark is 50%), and 3 are too large in size; 4 of 4 have the right sign. This missed our marks. Their trends across dopants, and the solution energies, are unchecked. A search with twice the effort, from another seed, found a lower form, by over 0.05 eV a cell, in 3 of 35 of the dopants' depths that keep their phase. The largest gain was 1.05 eV a cell, or 70% of their mean solution energy."], "members": [{"member": "HfO2", "note": "Its record lists doubts.", "r²SCAN+rVV10": -0.337, "r²SCAN": -0.359, "PBEsol": -0.251, "LDA": -0.191, "one-shot HSE06": -0.339}, {"member": "ZrO2", "note": "Its record lists doubts.", "r²SCAN+rVV10": -0.168, "r²SCAN": -0.2, "PBEsol": -0.102, "LDA": -0.047, "one-shot HSE06": -0.192}], "agreement": {"margin": 0.03, "all methods": {"on_each_member's_sign": {"agree": 2, "disagree": 0}, "on_each_pair's_order": {"agree": 1, "disagree": 0}}, "r²SCAN against r²SCAN+rVV10": {"on_each_member's_sign": {"agree": 2, "disagree": 0}, "on_each_pair's_order": {"agree": 1, "disagree": 0}, "mean_difference": -0.027, "mean_absolute_difference_as_percent_of_the_mean_size": 10.7, "mean_absolute_difference_in_changes_between_members_as_percent_of_their_mean_size": 5.9}, "PBEsol against r²SCAN+rVV10": {"on_each_member's_sign": {"agree": 2, "disagree": 0}, "on_each_pair's_order": {"agree": 1, "disagree": 0}, "mean_difference": 0.076, "mean_absolute_difference_as_percent_of_the_mean_size": 30.1, "mean_absolute_difference_in_changes_between_members_as_percent_of_their_mean_size": 11.8}, "LDA against r²SCAN+rVV10": {"on_each_member's_sign": {"agree": 2, "disagree": 0}, "on_each_pair's_order": {"agree": 1, "disagree": 0}, "mean_difference": 0.134, "mean_absolute_difference_as_percent_of_the_mean_size": 52.9, "mean_absolute_difference_in_changes_between_members_as_percent_of_their_mean_size": 14.8}, "one-shot HSE06 against r²SCAN+rVV10": {"on_each_member's_sign": {"agree": 2, "disagree": 0}, "on_each_pair's_order": {"agree": 1, "disagree": 0}, "mean_difference": -0.013, "mean_absolute_difference_as_percent_of_the_mean_size": 5.1, "mean_absolute_difference_in_changes_between_members_as_percent_of_their_mean_size": 13.0}}}, {"quantity": "the change in the top's vacuum level over the bottom's, with the dopants in the top layer, in eV", "methods_and_checks": ["Single points, in VASP unless another code is named, on r²SCAN+rVV10 structures that the learned potential PET-MAD searched, at 0 K with static nuclei. One-shot HSE06 is HSE06's energy and levels on r²SCAN+rVV10's orbitals, without self-consistency. Each member is in the lowest form that was found to keep its phase and its dopants' depth, and their sites in those needn't be alike. It hasn't been checked against measurements. A search with twice the effort, from another seed, found a lower form, by over 0.05 eV a cell, in 3 of 35 of the dopants' depths that keep their phase. The largest gain was 1.05 eV a cell, or 70% of their mean solution energy. A doped film often has several nearly tied forms, and which is lowest can change the vacuum's step by 1 eV, or as much as its whole size."], "members": [{"member": "HfO2", "note": "Its record lists doubts.", "r²SCAN+rVV10": -0.29, "r²SCAN": -0.28, "PBEsol": -0.26, "LDA": -0.26}, {"member": "ZrO2", "note": "Its record lists doubts.", "r²SCAN+rVV10": -0.21, "r²SCAN": -0.21, "PBEsol": -0.19, "LDA": -0.2}], "agreement": {"margin": 0.05, "all methods": {"on_each_member's_sign": {"agree": 2, "disagree": 0}, "on_each_pair's_order": {"agree": 1, "disagree": 0}}, "r²SCAN against r²SCAN+rVV10": {"on_each_member's_sign": {"agree": 2, "disagree": 0}, "on_each_pair's_order": {"agree": 1, "disagree": 0}, "mean_difference": 0.005, "mean_absolute_difference_as_percent_of_the_mean_size": 2.0, "mean_absolute_difference_in_changes_between_members_as_percent_of_their_mean_size": 12.5}, "PBEsol against r²SCAN+rVV10": {"on_each_member's_sign": {"agree": 2, "disagree": 0}, "on_each_pair's_order": {"agree": 1, "disagree": 0}, "mean_difference": 0.025, "mean_absolute_difference_as_percent_of_the_mean_size": 10.0, "mean_absolute_difference_in_changes_between_members_as_percent_of_their_mean_size": 12.5}, "LDA against r²SCAN+rVV10": {"on_each_member's_sign": {"agree": 2, "disagree": 0}, "on_each_pair's_order": {"agree": 1, "disagree": 0}, "mean_difference": 0.02, "mean_absolute_difference_as_percent_of_the_mean_size": 8.0, "mean_absolute_difference_in_changes_between_members_as_percent_of_their_mean_size": 25.0}}}]}